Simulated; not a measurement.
{"series": "The resistance of the Σ13 (320)[001] symmetric tilt boundary in cubic conductors", "what_changes": "the conductor, and with it any crystal structure and the boundary's lowest form, such as which element lies on its plane", "about": "These values are gathered from the members' own records, and the series may have further members that aren't given here. A pair of members is compared in the methods that have both. The methods disagree on it if two put it in opposite orders, each by more than any stated margin, and it's otherwise too close to tell if one is within that margin. Signs are counted likewise. A percentage is null where the mean size is within the margin. Agreement between methods doesn't show that they're right.", "quantities": [{"quantity": "the specific resistance at 300 K, in fΩ m²", "methods_and_checks": [{"for": ["Cu (fcc)", "Ag (fcc)", "Al (fcc)", "Mo (bcc)", "Nb (bcc)", "Rh (fcc)"], "about": "Landauer transmission from plane-wave DFT, in r²SCAN, PBEsol and LAK (the meta-GGA of Lebeda, Aschebrock and Kümmel), across one flat, ordered boundary that r²SCAN relaxed from potentials' proposals. The resistance leaves out the perfect crystals' ballistic one. This method missed its lab check. As a share of what measured polycrystals show for each boundary crossed, which is itself uncertain by up to twofold, the median resistance of clean coincidence boundaries was about 90% in Al, 20% in Cu and 20% in Ni. Against less certain measurements it was about 50% in Au and 80% in Mo. Aluminium's coherent twin resisted 9 times as much as in its one measurement, in each of two programs. Earlier studies by this method missed too, as real boundaries in bulk metals resisted more than the calculated ones."}, {"for": ["Al3Sc (L12)", "NiSi2 (fluorite)", "RhAl (CsCl type)", "TiC (rock salt)", "TiN (rock salt)", "ZrN (rock salt)"], "about": "Landauer transmission from plane-wave DFT, in r²SCAN, PBEsol and LAK (the meta-GGA of Lebeda, Aschebrock and Kümmel), across one flat, ordered boundary that r²SCAN relaxed from potentials' proposals. The resistance leaves out the perfect crystals' ballistic one. We found no usable measurement of the resistance of a boundary or fault in such a compound. On elemental metals' clean boundaries this method missed its lab check, as in earlier studies, since real polycrystals resisted up to several times as much."}, {"for": ["Au (fcc)", "Ir (fcc)", "Ta (bcc)", "W (bcc)"], "about": "Landauer transmission from plane-wave DFT, in r²SCAN, PBEsol, LAK (the meta-GGA of Lebeda, Aschebrock and Kümmel) and PBEsol+SOC (with spin–orbit coupling), across one flat, ordered boundary that r²SCAN relaxed from potentials' proposals. The resistance leaves out the perfect crystals' ballistic one. This method missed its lab check. As a share of what measured polycrystals show for each boundary crossed, which is itself uncertain by up to twofold, the median resistance of clean coincidence boundaries was about 90% in Al, 20% in Cu and 20% in Ni. Against less certain measurements it was about 50% in Au and 80% in Mo. Aluminium's coherent twin resisted 9 times as much as in its one measurement, in each of two programs. Earlier studies by this method missed too, as real boundaries in bulk metals resisted more than the calculated ones."}, {"for": ["Co (fcc)", "Ni (fcc)"], "about": "The resistance leaves out the perfect crystals' ballistic one. In a magnet each spin's resistance is found alone, and the two are combined in parallel. This method missed its lab check. As a share of what measured polycrystals show for each boundary crossed, which is itself uncertain by up to twofold, the median resistance of clean coincidence boundaries was about 90% in Al, 20% in Cu and 20% in Ni. Against less certain measurements it was about 50% in Au and 80% in Mo. Aluminium's coherent twin resisted 9 times as much as in its one measurement, in each of two programs. Earlier studies by this method missed too, as real boundaries in bulk metals resisted more than the calculated ones."}, {"for": ["CoAl (CsCl type)"], "about": "The resistance leaves out the perfect crystals' ballistic one. We found no usable measurement of the resistance of a boundary or fault in such a compound. On elemental metals' clean boundaries this method missed its lab check, as in earlier studies, since real polycrystals resisted up to several times as much."}, {"for": ["CoSi2 (fluorite)", "RuAl (CsCl type)"], "about": "Landauer transmission from plane-wave DFT, in r²SCAN, PBEsol and LDA, across one flat, ordered boundary that r²SCAN relaxed from potentials' proposals. The resistance leaves out the perfect crystals' ballistic one. We found no usable measurement of the resistance of a boundary or fault in such a compound. On elemental metals' clean boundaries this method missed its lab check, as in earlier studies, since real polycrystals resisted up to several times as much."}, {"for": ["HfN (rock salt)", "IrAl (CsCl type)", "TaC (rock salt)"], "about": "Landauer transmission from plane-wave DFT, in r²SCAN, PBEsol, LAK (the meta-GGA of Lebeda, Aschebrock and Kümmel) and PBEsol+SOC (with spin–orbit coupling), across one flat, ordered boundary that r²SCAN relaxed from potentials' proposals. The resistance leaves out the perfect crystals' ballistic one. We found no usable measurement of the resistance of a boundary or fault in such a compound. On elemental metals' clean boundaries this method missed its lab check, as in earlier studies, since real polycrystals resisted up to several times as much."}, {"for": ["Pd (fcc)", "V (bcc)"], "about": "The resistance leaves out the perfect crystals' ballistic one. This method missed its lab check. As a share of what measured polycrystals show for each boundary crossed, which is itself uncertain by up to twofold, the median resistance of clean coincidence boundaries was about 90% in Al, 20% in Cu and 20% in Ni. Against less certain measurements it was about 50% in Au and 80% in Mo. Aluminium's coherent twin resisted 9 times as much as in its one measurement, in each of two programs. Earlier studies by this method missed too, as real boundaries in bulk metals resisted more than the calculated ones."}, {"for": ["Pt (fcc)"], "about": "The resistance leaves out the perfect crystals' ballistic one. This method missed its lab check. As a share of what measured polycrystals show for each boundary crossed, which is itself uncertain by up to twofold, the median resistance of clean coincidence boundaries was about 90% in Al, 20% in Cu and 20% in Ni. Against less certain measurements it was about 50% in Au and 80% in Mo. Aluminium's coherent twin resisted 9 times as much as in its one measurement, in each of two programs. Earlier studies by this method missed too, as real boundaries in bulk metals resisted more than the calculated ones."}], "members": [{"member": "Cu (fcc)", "r²SCAN": 0.118, "PBEsol": 0.116, "LAK": 0.121}, {"member": "Ag (fcc)", "r²SCAN": 0.117, "PBEsol": 0.125, "LAK": 0.113}, {"member": "Al (fcc)", "r²SCAN": 0.412, "PBEsol": 0.36, "LAK": 0.423}, {"member": "Al3Sc (L12)", "note": "Few or none of the search's random starts led straight to this form, so a lower one may well exist.", "r²SCAN": 2.37, "PBEsol": 2.27, "LAK": 2.43}, {"member": "Au (fcc)", "r²SCAN": 0.146, "PBEsol": 0.156, "LAK": 0.138, "PBEsol+SOC": 0.172}, {"member": "Co (fcc)"}, {"member": "CoAl (CsCl type)"}, {"member": "CoSi2 (fluorite)", "note": "Few or none of the search's random starts led straight to this form, so a lower one may well exist. The bicrystal in which it was searched was distorted even in its grains' middles, so thicker grains may have another form. In PBEsol and LDA: the program warned of lost moment.", "r²SCAN": 1.99, "PBEsol": 2.07, "LDA": 2.06}, {"member": "HfN (rock salt)", "note": "In the transmission's longer slab r²SCAN leaves a force of 0.26 eV/Å on a relaxed atom.", "r²SCAN": 1.02, "PBEsol": 0.985, "LAK": 1.02, "PBEsol+SOC": 0.994}, {"member": "Ir (fcc)", "r²SCAN": 0.336, "PBEsol": 0.339, "LAK": 0.349, "PBEsol+SOC": 0.393}, {"member": "IrAl (CsCl type)", "note": "In PBEsol, LAK and PBEsol+SOC: a crystal's potential in the slab strays from its bulk's by over 0.15 eV somewhere, so the slab may be too short. In the transmission's longer slab r²SCAN leaves a force of 0.18 eV/Å on a relaxed atom.", "r²SCAN": 7.47, "PBEsol": 6.64, "LAK": 9.12, "PBEsol+SOC": 7.48}, {"member": "Mo (bcc)", "r²SCAN": 0.676, "PBEsol": 0.644, "LAK": 0.724}, {"member": "Nb (bcc)", "r²SCAN": 0.5, "PBEsol": 0.488, "LAK": 0.516}, {"member": "Ni (fcc)"}, {"member": "NiSi2 (fluorite)", "r²SCAN": 3.63, "PBEsol": 3.14, "LAK": 3.92}, {"member": "Pd (fcc)"}, {"member": "Pt (fcc)"}, {"member": "Rh (fcc)", "r²SCAN": 0.239, "PBEsol": 0.249, "LAK": 0.231}, {"member": "RhAl (CsCl type)", "r²SCAN": 3.98, "PBEsol": 3.82, "LAK": 4.31}, {"member": "RuAl (CsCl type)", "note": "The bicrystal in which it was searched was distorted even in its grains' middles, so thicker grains may have another form. In PBEsol and LDA: the program warned of lost moment.", "r²SCAN": 1.06, "PBEsol": 1.03, "LDA": 1.02}, {"member": "Ta (bcc)", "r²SCAN": 0.601, "PBEsol": 0.566, "LAK": 0.655, "PBEsol+SOC": 0.577}, {"member": "TaC (rock salt)", "note": "In the transmission's longer slab r²SCAN leaves a force of 0.39 eV/Å on a relaxed atom.", "r²SCAN": 1.38, "PBEsol": 1.36, "LAK": 1.36, "PBEsol+SOC": 1.37}, {"member": "TiC (rock salt)", "r²SCAN": 6.96, "PBEsol": 6.63, "LAK": 6.84}, {"member": "TiN (rock salt)", "note": "In the transmission's longer slab r²SCAN leaves a force of 0.19 eV/Å on a relaxed atom.", "r²SCAN": 1.06, "PBEsol": 1.03, "LAK": 1.05}, {"member": "V (bcc)"}, {"member": "W (bcc)", "r²SCAN": 1.2, "PBEsol": 1.02, "LAK": 1.52, "PBEsol+SOC": 1.31}, {"member": "ZrN (rock salt)", "note": "In the transmission's longer slab r²SCAN leaves a force of 0.25 eV/Å on a relaxed atom.", "r²SCAN": 0.945, "PBEsol": 0.896, "LAK": 0.959}]}]}